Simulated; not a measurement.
{"title": "Selective deposition: binding and first reactions of Hf(NEtMe)₄ [tetrakis(ethylmethylamido)hafnium] on Cu₂O(100) with 5.6 bridging OH per nm² (a model of copper's native oxide)", "notation": "A star marks what is bound to the surface. NEtMe is ethylmethylamido.", "series": [{"series": "Selective deposition: Hf(NEtMe)₄ [tetrakis(ethylmethylamido)hafnium] on each surface", "what_changes": "the surface"}, {"series": "Selective deposition: each precursor on Cu₂O(100) with 5.6 bridging OH per nm² (a model of copper's native oxide)", "what_changes": "the precursor"}], "method": {"slab": "The slab was cut from the bulk crystal, with 4 planes of Cu, and an H on each outer O of both sides, so that every Cu is Cu(I) with two bonds. The whole slab was relaxed, and its lower half then held. Three anneals of 1.5 ps from 550 K in r²SCAN+rVV10 found no lower form. For this record DFT relaxed all but the 56 held atoms of the slab's 120 (Cu₆₄H₁₆O₄₀), in a periodic cell of 11.96 by 11.96 Å at 90° (1.43 nm²) that is 32.5 Å high.", "dft": "Plane-wave PAW DFT, with a cutoff of 540 eV (around which the plane waves fade out), the Γ point alone, Gaussian smearing of 0.01 eV and a dipole correction. Each gas is one molecule in a box, at the same cutoff. Structures were converged on r²SCAN+rVV10's own forces, to 0.03 eV/Å unless a doubt says otherwise, by our optimiser, in which a learned potential only chooses the next point. Each energy is then a single point with a search for lower electronic states, magnetic ones included. The values in HSE06-D3(BJ), optB88-vdW and rev-vdW-DF2 are such single points on r²SCAN+rVV10's structures, and not those methods' own minima or saddles. ωB97M-V was run only where r²SCAN+rVV10 gives the slab a gap of over 1.2 eV in all the states concerned.", "search_for_poses": "Poses of the whole molecule were proposed by the learned potential PET-MAD-S 1.6.0 and another learned potential, from 240 starts and by brief heating. DFT relaxed 7 of the lowest. The bound state is the lowest that stayed whole, of those and of the reactions' own starts, and a lower one may exist.", "search_for_reactions": "The sorts of reaction were chosen by rule, from the molecule's groups and the face's sites. Each was searched with the potential PET-MAD (PET-MAD-S 1.6, learned from r²SCAN without spin), with D3(BJ) added, from many docked starts at a few sites of each kind and from the lowest poses, by climbing from half-made bonds and by driving them. A second search with a learned potential proposed further paths. DFT followed the likeliest paths of the likeliest sorts, going by their tops and by how firmly their products are held. A product is its own path's, and a lower one may lie at another site. No barrier was searched for between the gas, the bound state and a path's own start. A lower path, or another reaction altogether, may exist.", "warnings": "The optimiser's points go through the program's interface for dynamics, which can warn of a trajectory's energy whenever the search jumps to an unrelated structure. A real change of electronic state at a given structure shows against its single point, and is then listed as a doubt.", "states": "All of these are r²SCAN+rVV10's, unless a key names another method. An atom's number is its place in the cell, and a bonded neighbour is any atom within about 1.3 times the sum of the covalent radii, which at a saddle can be a mere contact. Energies count from the surface before the step, with any arriving gas far away. An imaginary wavenumber is from DFT's curvature along a direction that the optimiser's model gave, so its size is a lower limit. A slab's gap and edges are those of the whole thin slab at its k-points, surface states and underside included, so they aren't the material's own. Where a molecule has no bound empty level, its LUMO is a state of its box. The dipole is the whole cell's, and is positive where its positive end is on top. Positions are those of the molecule and the atoms that hold it, with the vacuum along +z."}, "known_errors": ["This method's transition states missed our check against measurements: r²SCAN+rVV10 put 18 of 19, mostly of small molecules on silicon and metals, lower against the gas than experiments do, and was off by 0.38 eV on average (76% of their mean size, or 3.7 decades in a rate at 250 °C), and rev-vdW-DF2 by 0.30 eV (59%). A second check judged r²SCAN+rVV10's mean errors by pass marks that we fixed beforehand. Its measurements are mostly of small molecules, and its desorptions mostly of weakly bound ones, near 200 K. The 55 free-energy barriers to desorption from metals were 22% off, mostly too high, which passes, but is no better than guessing one value for all (rev-vdW-DF2 was 30% off, mostly too low, and misses). Without Au and Ag r²SCAN+rVV10's error is 32%, which would miss. The 31 on bare oxides and graphite were 18% off, which passes (rev-vdW-DF2 was 29% off, and misses). The 20 prefactors of desorption were 1.5 decades off, mostly too high, which only just passes, but is no better than guessing one value for all. The 16 free-energy barriers to a first reaction on metals were 26% off, mostly too low, which misses (rev-vdW-DF2 was 26% off, mostly too low, and misses). The 14 free-energy barriers to a layer's decomposition on metals were 51% off, mostly too high, which misses, and is no better than guessing one value for all (rev-vdW-DF2 was 50% off, and misses). The worst was four times too high, in a perfect layer that left its fragments no free site, and 3 more layers gave no value. The 10 chances that a precursor reacts at a collision were 4.2 decades off, too high in 8, which misses, and is no better than guessing one value for all (rev-vdW-DF2 was 4.0 decades off, too high in 8, and misses). About half of those references are our estimates from the dose that saturates a face, whereas the calculation is for its best site. The 12 chances that H₂ or CH₄ reacts at a collision with a metal were 1.6 decades off, too high in 12, which passes (rev-vdW-DF2 was 1.0 decades off, too high in 10, and passes). The 43 full layers' densities were 27% off, which misses. On metals the outcome was right for 42 of 43 molecules that react on heating, and 18 of 27 that leave whole, which misses. Another 5 of its slowest cases hadn't ended. No rate was checked for a precursor of Mo, Ru or Hf, on a native oxide, or for any precursor on a layer.", "In r²SCAN+rVV10, 39 bound states moved by 0.02 eV on average (1% of the binding), and by 0.2 eV at most. The tops of 34 fastest reactions moved by 0.11 eV (11% of the barrier): four were lower by 0.1 to 0.5 eV, and three were higher, the worst by 0.8 and 1.2 eV. Once a slower reaction's top fell by 0.5 eV, which made it the fastest. Both searches share their potentials and their rules for sites, so they can miss the same path.", "Outside the rates, energies are electronic ones, extrapolated to no smearing, with no zero-point, thermal or entropy terms and no spin–orbit coupling. They hold for this slab and coverage, and the slab's size wasn't varied for this case.", "The face is one ideal slab, without steps, defects or impurities other than any that its description names, and it carries one such molecule in each cell.", "These are calculated steps on ideal slabs, and no forecast of whether or where a film grows, even where the methods agree. A rule that we built on such steps called 22 of 50 published cases of selective deposition rightly (44%), where always saying “no selectivity” gets 25."], "doubts": ["A real native oxide is disordered, can have Cu(II) at its top, and has the metal beneath it. This slab has none of those, and no Cu that lacks a bond."], "binding": {"value": {"quantity": "adsorption energy, which is negative where it binds. With its sign turned it's the barrier to desorption, if none lies in the way of adsorption", "eV": {"r²SCAN+rVV10": -1.5, "HSE06-D3(BJ)": -1.6, "optB88-vdW": -1.51, "rev-vdW-DF2": -1.11}, "agreement": "The slab's 4 methods with dispersion agree on the sign, and span 0.49 eV, or 33% of r²SCAN+rVV10's value."}, "relaxed_poses_above_the_lowest_in_r²SCAN+rVV10_eV": "0.00 (it reacted), 1.00, 1.06, 1.12, 1.13, 1.19, 1.31. These are the relaxations' own energies, before any search for a lower magnetic state.", "held_by": "1 bond between its Hf and the face's O and 2 hydrogen bonds between its N and the face's H", "shortest_distances_Å": {"its Hf to the face's O": 2.44, "its N to the face's H": 1.74}, "its_most_stretched_bond": "Hf–N, by 4%", "states": {"the surface alone": {"bonded_neighbours_Å": {"O97": "H113 0.97, Cu89 1.85, Cu81 1.85", "H113": "O97 0.97"}, "bader_charges_e": {"O97": -1.16, "H113": 0.57}, "gap_eV": {"r²SCAN+rVV10": 1.15, "HSE06-D3(BJ)": 2.39}, "band_edges_from_the_vacuum_eV": {"r²SCAN+rVV10": {"highest_filled": -4.16, "lowest_empty": -3.0}, "HSE06-D3(BJ)": {"highest_filled": -4.9, "lowest_empty": -2.51}}, "dipole_e_Å": 0.01}, "the free molecule": {"bonded_neighbours_Å": {"Hf121": "N136 2.03, N124 2.04, N160 2.05, N148 2.05"}, "bader_charges_e": {"Hf121": 2.41}, "homo_lumo_gap_eV": {"r²SCAN+rVV10": 4.32, "HSE06-D3(BJ)": 4.78}}, "the bound molecule": {"bonded_neighbours_Å": {"O97": "H113 1.02, Cu81 1.87, Cu89 1.88, Hf121 2.44", "H113": "O97 1.02", "Hf121": "N136 2.05, N124 2.05, N160 2.10, N148 2.12, O97 2.44"}, "bader_charges_e": {"O97": -1.26, "H113": 0.59, "Hf121": 2.46, "sum over the atoms from the gas": 0.06}, "gap_eV": {"r²SCAN+rVV10": 1.16, "HSE06-D3(BJ)": 2.4}, "dipole_e_Å": 0.09}}, "vibrations": {"method": "r²SCAN+rVV10, harmonic, with imaginary wavenumbers written as negative", "moving_atoms": "C12H34HfN4O", "zero_point_energy_less_the_reactants_eV": 0.05, "wavenumbers_per_cm": [3102, 3097, 3093, 3091, 3087, 3081, 3077, 3076, 3075, 3074, 3067, 3063, 3033, 3023, 3016, 3010, 3005, 3005, 2997, 2991, 2991, 2985, 2970, 2953, 2952, 2945, 2941, 2929, 2920, 2917, 2915, 2910, 2886, 2749, 1509, 1507, 1506, 1505, 1501, 1500, 1499, 1494, 1489, 1484, 1479, 1477, 1475, 1473, 1473, 1471, 1467, 1464, 1460, 1454, 1450, 1442, 1441, 1434, 1394, 1384, 1382, 1381, 1371, 1367, 1365, 1363, 1336, 1334, 1332, 1295, 1237, 1233, 1232, 1219, 1165, 1164, 1162, 1156, 1148, 1143, 1132, 1125, 1113, 1102, 1099, 1097, 1092, 1080, 1074, 1065, 1062, 1055, 1039, 999, 990, 977, 975, 913, 894, 886, 878, 860, 805, 802, 798, 789, 577, 563, 532, 517, 466, 454, 444, 427, 414, 390, 333, 312, 306, 301, 296, 285, 276, 262, 254, 252, 246, 242, 238, 234, 221, 213, 204, 189, 176, 175, 163, 160, 150, 137, 133, 126, 119, 105, 101, 94, 82, 75, 71, 64, 52, 46, 38, 31, 30, 26]}, "positions_Å": "Cu81 2.93 7.35 13.94; Cu89 2.81 4.66 13.90; O97 2.85 6.00 15.22; H113 3.71 5.80 15.72; Hf121 2.40 6.35 17.60; C122 0.15 2.73 18.13; C123 0.47 4.12 18.68; N124 0.75 5.13 17.68; C125 -0.44 5.58 16.99; H126 -0.71 2.75 17.46; H127 1.01 2.32 17.59; H128 -0.08 2.04 18.95; H129 1.33 4.05 19.36; H130 -0.38 4.45 19.30; H131 -0.21 6.40 16.29; H132 -0.90 4.78 16.40; H133 -1.20 5.95 17.70; C134 3.93 5.04 21.25; C135 3.83 6.33 20.42; N136 2.61 6.44 19.64; C137 1.46 6.67 20.49; H138 3.85 4.17 20.60; H139 3.15 4.98 22.00; H140 4.89 5.00 21.77; H141 3.91 7.19 21.10; H142 4.69 6.38 19.75; H143 1.28 5.84 21.18; H144 0.55 6.78 19.89; H145 1.58 7.58 21.09; C146 3.93 3.28 17.47; C147 4.94 4.39 17.65; N148 4.40 5.70 17.31; C149 5.47 6.69 17.26; H150 3.59 3.22 16.43; H151 3.06 3.42 18.11; H152 4.37 2.31 17.73; H153 5.31 4.40 18.69; H154 5.81 4.19 17.01; H155 5.09 7.68 17.02; H156 6.22 6.43 16.49; H157 6.01 6.76 18.22; C158 3.65 9.90 17.94; C159 2.83 9.29 16.80; N160 1.80 8.32 17.19; C161 0.80 8.94 18.06; H162 4.49 10.47 17.53; H163 4.05 9.12 18.59; H164 3.05 10.57 18.55; H165 3.51 8.81 16.08; H166 2.35 10.12 16.24; H167 0.40 9.85 17.60; H168 1.19 9.20 19.05; H169 -0.05 8.26 18.20"}, "reactions": [{"sort": "exchange of its NEtMe with the face's O–H", "equation": "O–H* + Hf(NEtMe)₄ → O–Hf(NEtMe)₃* + HNEtMe", "reacting_bonds": {"where_the_path's_search_began": "at an OH bonded to two Cu, with that group's own hydrogen", "bonds_to_form": ["H115–N160", "Hf121–O99"], "bonds_to_break": ["O99–H115"], "bonds_free_to_break_or_stay": ["Hf121–N160"]}, "outcome": "No barrier was found along this path. DFT followed it downhill to the reacted state. It starts 0.62 eV below the reactants apart, with the gas's nearest atom 2.5 Å from one of the surface's.", "values": [{"quantity": "reaction energy with all the products on the surface, from the reactants apart", "eV": {"r²SCAN+rVV10": -2.5, "HSE06-D3(BJ)": -2.45, "optB88-vdW": -2.41, "rev-vdW-DF2": -2.0}, "agreement": "The slab's 4 methods with dispersion agree on the sign, and span 0.50 eV, or 20% of r²SCAN+rVV10's value."}, {"quantity": "reaction energy with the by-product in the gas, from the reactants apart", "eV": {"r²SCAN+rVV10": -1.85, "HSE06-D3(BJ)": -2.04, "optB88-vdW": -1.82, "rev-vdW-DF2": -1.56}, "agreement": "The slab's 4 methods with dispersion agree on the sign, and span 0.48 eV, or 26% of r²SCAN+rVV10's value."}, {"quantity": "desorption energy of the by-product, which includes the surface's relaxation afterwards, with no barrier searched for", "eV": {"r²SCAN+rVV10": 0.65, "HSE06-D3(BJ)": 0.41, "optB88-vdW": 0.59, "rev-vdW-DF2": 0.43}, "agreement": "The slab's 4 methods with dispersion agree on the sign, and span 0.24 eV, or 37% of r²SCAN+rVV10's value."}], "states": [{"state": "the path's start", "is": "no minimum, but the point from which DFT's free relaxation began, as the potential's search placed it", "energy_eV": -0.62, "lengths_Å": {"H115–N160": 2.54, "Hf121–O99": 4.14, "O99–H115": 0.97, "Hf121–N160": 2.08}}, {"state": "the path's end", "is": "a minimum", "energy_eV": -2.5, "lengths_Å": {"H115–N160": 1.02, "Hf121–O99": 2.07, "O99–H115": 2.31, "Hf121–N160": 2.43}, "bonded_neighbours_Å": {"O99": "Cu83 1.83, Cu91 1.84, Hf121 2.07", "H115": "N160 1.02", "Hf121": "N124 2.03, N148 2.06, N136 2.10, N160 2.43, O99 2.07, C149 2.84", "N160": "H115 1.02, C161 1.48, C159 1.48, Hf121 2.43"}, "bader_charges_e": {"O99": -1.24, "H115": 0.37, "Hf121": 2.49, "N160": -1.1}, "gap_eV": {"r²SCAN+rVV10": 1.16, "HSE06-D3(BJ)": 2.4}, "dipole_e_Å": 0.15}, {"state": "the surface after the step", "is": "a minimum", "lengths_Å": {"Hf121–O99": 1.97}, "bonded_neighbours_Å": {"O99": "Cu83 1.82, Cu91 1.83, Hf121 1.97", "Hf121": "O99 1.97, N136 2.01, N124 2.04, N148 2.05, C149 2.83"}, "bader_charges_e": {"O99": -1.25, "Hf121": 2.44}, "gap_eV": {"r²SCAN+rVV10": 1.16, "HSE06-D3(BJ)": 2.4}, "band_edges_from_the_vacuum_eV": {"r²SCAN+rVV10": {"highest_filled": -3.88, "lowest_empty": -2.72}, "HSE06-D3(BJ)": {"highest_filled": -4.65, "lowest_empty": -2.24}}, "dipole_e_Å": 0.23}, {"state": "the leaving gas", "is": "a molecule of C₃H₉N", "lengths_Å": {"H115–N160": 1.01}, "bonded_neighbours_Å": {"H115": "N160 1.01", "N160": "H115 1.01, C161 1.45, C159 1.45"}, "bader_charges_e": {"H115": 0.33, "N160": -1.03}, "homo_lumo_gap_eV": {"r²SCAN+rVV10": 5.16, "HSE06-D3(BJ)": 5.61}}], "positions_Å": {"the surface after the step": "Cu83 2.85 13.32 13.86; Cu91 2.87 10.52 13.82; O99 2.72 11.91 15.00; Hf121 2.40 11.55 16.91; C122 0.83 15.16 18.18; C123 0.96 13.73 18.68; N124 0.90 12.71 17.64; C125 -0.44 12.51 17.11; H126 1.66 15.40 17.50; H127 -0.11 15.33 17.65; H128 0.88 15.87 19.01; H129 0.16 13.53 19.42; H130 1.91 13.62 19.21; H131 -0.42 11.73 16.34; H132 -1.13 12.17 17.90; H133 -0.87 13.41 16.65; C134 4.80 12.11 20.32; C135 4.78 11.41 18.96; N136 4.04 12.12 17.94; C137 4.68 13.34 17.49; H138 3.78 12.25 20.69; H139 5.28 13.09 20.25; H140 5.36 11.52 21.04; H141 5.81 11.24 18.62; H142 4.32 10.42 19.09; H143 4.71 14.12 18.27; H144 4.16 13.77 16.63; H145 5.72 13.15 17.17; C146 -0.04 9.37 18.53; C147 1.25 8.70 18.12; N148 2.10 9.56 17.31; C149 3.32 8.88 16.91; H150 -0.65 9.60 17.65; H151 0.15 10.29 19.07; H152 -0.62 8.71 19.18; H153 1.81 8.38 19.02; H154 1.03 7.77 17.57; H155 4.02 9.55 16.39; H156 3.12 8.05 16.22; H157 3.87 8.47 17.78"}}, {"sort": "scission of its Hf–NEtMe bond", "equation": "Hf(NEtMe)₄ → Hf(NEtMe)₃* + NEtMe*, with further changes of bonds", "outcome": "The path that DFT followed, whose products are given, has its saddle 0.18 eV higher in r²SCAN+rVV10. Another proposed top converged to a lower conformer of that saddle, at the same site or an equivalent one. It wasn't followed down, and is given as an approximate top. The product has a lower form, which a learned potential found and DFT relaxed, and the way to it wasn't calculated. The reaction energy is that form's.", "doubts": ["Some of these results are doubtful; see the notes after them."], "values": [{"quantity": "barrier, from the bound molecule to the approximate top", "eV": {"r²SCAN+rVV10": 0.46, "HSE06-D3(BJ)": 0.57, "optB88-vdW": 0.51, "rev-vdW-DF2": 0.5}, "agreement": "The slab's 4 methods with dispersion span 0.11 eV, or 24% of r²SCAN+rVV10's value."}, {"quantity": "energy of the approximate top, from the reactants apart", "eV": {"r²SCAN+rVV10": -1.04, "HSE06-D3(BJ)": -1.04, "optB88-vdW": -1.0, "rev-vdW-DF2": -0.62}, "agreement": "The slab's 4 methods with dispersion agree on the sign, and span 0.42 eV, or 40% of r²SCAN+rVV10's value."}, {"quantity": "reaction energy with all the products on the surface, from the reactants apart", "eV": {"r²SCAN+rVV10": -2.48, "HSE06-D3(BJ)": -2.55, "optB88-vdW": -2.47, "rev-vdW-DF2": -2.03}, "agreement": "The slab's 4 methods with dispersion agree on the sign, and span 0.52 eV, or 21% of r²SCAN+rVV10's value."}], "states": [{"state": "the approximate top", "lengths_Å": {"Hf121–O98": 2.06, "N148–Cu90": 1.9, "Hf121–N148": 3.05, "O98–Cu90": 3.07}, "bonded_neighbours_Å": {"Cu90": "O77 1.85, N148 1.90, Cu84 2.74, Cu85 2.76", "O98": "H114 1.01, Cu82 1.86, Hf121 2.06", "Hf121": "N160 2.00, N136 2.04, N124 2.07, O98 2.06, C137 2.82", "N148": "C149 1.47, C147 1.47, Cu90 1.90"}, "bader_charges_e": {"Cu90": 0.54, "O98": -1.29, "Hf121": 2.44, "N148": -1.15}, "gap_eV": {"r²SCAN+rVV10": 1.15, "HSE06-D3(BJ)": 2.38}, "dipole_e_Å": 0.43}, {"state": "the settled product", "bonded_neighbours_Å": {"Cu89": "O76 1.83, N148 1.89, Cu83 2.76", "O97": "Cu81 1.79, Hf121 1.96", "Hf121": "O97 1.96, O98 2.36, N124 2.07, N160 2.09, N136 2.10", "N148": "H113 1.04, C149 1.47, C147 1.49, Cu89 1.89"}, "bader_charges_e": {"Cu89": 0.57, "O97": -1.24, "Hf121": 2.51, "N148": -1.09}, "gap_eV": {"r²SCAN+rVV10": 1.14, "HSE06-D3(BJ)": 2.34}, "dipole_e_Å": 0.03}], "notes_on_the_results": {"doubts": ["Its saddle is DFT's version of a proposed path's top, and wasn't joined to the reactants and the product, so a higher one may lie on the way.", "By the path's end, H113–N148 formed, and O97–H113 parted too. The energies include that."]}}], "rates": {"about": "Rates are by transition-state theory, from each named method's energies on r²SCAN+rVV10's structures, with a value for each temperature. The spread is the range of the methods' logarithms. rev-vdW-DF2 and optB88-vdW are close kin, so their agreement shows little. Gases are ideal, with their translation, rigid rotation, symmetry number and spin. Calculated vibrations are r²SCAN+rVV10's harmonic ones, of the whole molecule and of the surface's light atoms that it engages. A small imaginary one counts as real, and any under 50 cm⁻¹ is raised to that. Estimated vibrations come from a rule of ours, which turns a gas's rigid motions into soft vibrations and is fitted to calculated ones, so their prefactors are only typical ones. On 919 calculated states, most of them outside that fit, it misses the free energy's thermal part by 12% on average (about 13-fold in a rate at 280 °C), and by far more with bulky ligands, so it's shifted to match a like calculated state where there is one. Every site is taken to cover 0.2 nm², to match the calculated one, to ignore its neighbours and to trap each molecule that strikes it while it's empty. Desorption follows from that by detailed balance. “At once” marks a constant over kT/h, about 10¹³ s⁻¹, where this theory fails and no spread is given. A reaction's rate is how fast an unreacted site is converted for good, if that were its only reaction. A product can fall back until its by-product leaves, or until a further step uses it up, which is assumed to take a second. Only the time that a site spends unreacted is counted, so a rate can exceed that step's. A reaction with no barrier, whose product lies below the bound molecule, is taken straight from the gas, with no wait as that molecule, so its rate is an upper limit. The rate includes the wait for a molecule, so it can't exceed the collisions, and methods that all reach that limit may still differ on the barrier. Tunnelling, other conformers and a weakly bound molecule's free gliding are left out, so the spread isn't the whole error. These are single steps on an ideal face, and not rates of growth.", "celsius": [150, 250, 350, 450], "gas_pressure_Pa": 10, "log10_collisions_with_a_site_per_second": [4.1, 4.1, 4.0, 4.0], "the_whole_molecule": {"vibrations": "calculated", "entropy_of_adsorption_J_per_mol_K_at_250_C_and_1_bar": -266, "desorption": {"log10_prefactor_per_second_at_250_C": 21.7, "arrhenius_activation_energy_eV_at_250_C": {"r²SCAN+rVV10": 1.43, "rev-vdW-DF2": 1.04, "optB88-vdW": 1.44, "HSE06-D3(BJ)": 1.53}, "log10_rate_constant_per_second": {"r²SCAN+rVV10": [4.7, 7.9, 10.1, 11.7], "rev-vdW-DF2": [9.3, 11.7, "at once", "at once"], "optB88-vdW": [4.6, 7.9, 10.1, 11.7], "HSE06-D3(BJ)": [3.5, 7.0, 9.3, 11.0], "spread": [5.8, 4.7, null, null]}}, "log10_share_of_sites_taken_if_it_did_not_react": {"r²SCAN+rVV10": [-0.7, -3.9, -6.1, -7.7], "rev-vdW-DF2": [-5.2, -7.6, -9.3, -10.4], "optB88-vdW": [-0.6, -3.8, -6.1, -7.7], "HSE06-D3(BJ)": [-0.1, -2.9, -5.3, -7.0], "spread": [5.1, 4.7, 4.0, 3.4]}}, "reactions": [{"equation": "O–H* + Hf(NEtMe)₄ → O–Hf(NEtMe)₃* + HNEtMe", "note": "No barrier was found on the path to its product, so its rate is an upper limit.", "vibrations": "calculated", "desorption_of_its_by_product": {"log10_rate_constant_per_second": {"r²SCAN+rVV10": [12.4, "at once", "at once", "at once"], "rev-vdW-DF2": ["at once", "at once", "at once", "at once"], "optB88-vdW": ["at once", "at once", "at once", "at once"], "HSE06-D3(BJ)": ["at once", "at once", "at once", "at once"]}}, "log10_chance_that_a_colliding_molecule_reacts_before_it_leaves": {"r²SCAN+rVV10": [0.0, 0.0, 0.0, 0.0], "rev-vdW-DF2": [0.0, 0.0, 0.0, 0.0], "optB88-vdW": [0.0, 0.0, 0.0, 0.0], "HSE06-D3(BJ)": [0.0, 0.0, 0.0, 0.0], "spread": [0.0, 0.0, 0.0, 0.0]}, "log10_rate_per_site_per_second_if_it_were_the_only_reaction": {"r²SCAN+rVV10": [4.1, 4.1, 4.0, 4.0], "rev-vdW-DF2": [4.1, 4.1, 4.0, 4.0], "optB88-vdW": [4.1, 4.1, 4.0, 4.0], "HSE06-D3(BJ)": [4.1, 4.1, 4.0, 4.0], "spread": [0.0, 0.0, 0.0, 0.0]}}, {"equation": "Hf(NEtMe)₄ → Hf(NEtMe)₃* + NEtMe*, with further changes of bonds", "note": "An approximate top stands in for its transition state, so its rate is rough. By r²SCAN+rVV10 at 350 °C its product mostly falls back, so its rate rests on the assumed further step, and would be higher if that is quicker.", "vibrations": "calculated and estimated", "over_its_transition_state_from_the_bound_molecule": {"log10_prefactor_per_second_at_250_C": 12.3, "log10_rate_constant_per_second": {"r²SCAN+rVV10": [6.8, 7.9, 8.6, 9.1], "rev-vdW-DF2": [6.4, 7.5, 8.3, 8.8], "optB88-vdW": [6.2, 7.4, 8.2, 8.8], "HSE06-D3(BJ)": [5.6, 6.8, 7.7, 8.4], "spread": [1.2, 1.1, 0.9, 0.7]}}, "log10_rate_per_site_per_second_if_it_were_the_only_reaction": {"r²SCAN+rVV10": [4.1, 3.7, 1.7, -0.9], "rev-vdW-DF2": [1.2, -0.1, -1.9, -4.0], "optB88-vdW": [4.1, 3.4, 1.6, -1.0], "HSE06-D3(BJ)": [4.1, 3.7, 2.1, -0.4], "spread": [2.9, 3.8, 4.0, 3.6]}}]}, "run_times": ["placing of the adsorbate's starts, by geometry alone: 18 s on 4 vCPUs (AMD EPYC).", "relaxations with a learned potential, and not DFT, 2 runs (169 atoms): 2 to 43 s each on one shared H100.", "anneals by molecular dynamics, and relaxations with a learned potential, and not DFT, 3 runs (156 to 169 atoms): 35 to 73 s each on one shared H100.", "search for poses with the learned potential PET-MAD-S 1.6.0 and D3 (169 atoms): 3,384 s on 16 vCPUs (AMD EPYC).", "r²SCAN+rVV10 relaxation, with the learned potential PET-MAD choosing the steps, 15 runs (120 to 169 atoms): 53 to 400 s each on 16 vCPUs (AMD EPYC).", "r²SCAN+rVV10 single point, with a search for lower electronic states, 15 runs (120 to 169 atoms): 114 to 829 s each on 16 vCPUs (AMD EPYC, Intel Xeon).", "r²SCAN+rVV10 relaxation of a molecule in the DFT code, with the learned potential PET-MAD choosing the steps (49 atoms): 53 s on 16 vCPUs (AMD EPYC).", "r²SCAN+rVV10 single point of a molecule in the DFT code, with a search for lower electronic states (49 atoms): 85 s on 16 vCPUs (AMD EPYC).", "search for the step's paths with the learned potential PET-MAD and D3(BJ), 2 runs (169 atoms): 6,681 to 6,721 s each on 16 vCPUs (AMD EPYC, Intel Xeon).", "first guesses at the step's saddles with the learned potential PET-MAD and D3(BJ), 2 runs (169 atoms): 818 to 1,378 s each on 16 vCPUs (AMD EPYC, Intel Xeon).", "searches for saddles and their ends with a learned potential, and not DFT, 6 runs (169 atoms): 21 to 405 s each on one shared H100.", "turning groups about their bonds, with no energies, 2 runs: 3 to 5 s each on 4 vCPUs (AMD EPYC).", "checks of the proposed structures with the learned potential PET-MAD and D3(BJ), 2 runs (169 atoms): 353 to 518 s each on 8 vCPUs (AMD EPYC, Intel Xeon).", "r²SCAN+rVV10 search for saddles and their ends in the DFT code, with the learned potential PET-MAD choosing the steps, 2 runs (169 atoms): 2,623 to 3,244 s each on 16 vCPUs (AMD EPYC).", "r²SCAN+rVV10 relaxation of a molecule in the DFT code, with the learned potential PET-MAD choosing the steps (13 atoms): 83 s on 8 vCPUs (Intel Xeon).", "r²SCAN+rVV10 single point of a molecule in the DFT code, with a search for lower electronic states (13 atoms): 25 s on 8 vCPUs (AMD EPYC).", "rev-vdW-DF2 single point of a molecule in the DFT code, with a search for lower electronic states (49 atoms): 31 s on 16 vCPUs (AMD EPYC).", "optB88-vdW single point of a molecule in the DFT code, with a search for lower electronic states (49 atoms): 30 s on 16 vCPUs (AMD EPYC).", "HSE06-D3(BJ) single point of a molecule in the DFT code, with a search for lower electronic states (49 atoms): 14 s on one H200.", "rev-vdW-DF2 single point of a molecule in the DFT code, with a search for lower electronic states (13 atoms): 30 s on 8 vCPUs (Intel Xeon).", "optB88-vdW single point of a molecule in the DFT code, with a search for lower electronic states (13 atoms): 32 s on 8 vCPUs (Intel Xeon).", "HSE06-D3(BJ) single point of a molecule in the DFT code, with a search for lower electronic states (13 atoms): 39 s on 8 vCPUs (Intel Xeon).", "rev-vdW-DF2 single point, with a search for lower electronic states, 3 runs (120 to 169 atoms): 57 to 131 s each on 16 vCPUs (AMD EPYC).", "optB88-vdW single point, with a search for lower electronic states, 3 runs (120 to 169 atoms): 74 to 165 s each on 16 vCPUs (AMD EPYC, Intel Xeon).", "HSE06-D3(BJ) single point, with a search for lower electronic states (120 atoms): 23 s on one H200.", "rev-vdW-DF2 single points on 2 structures in the DFT code, with a search for lower electronic states (169 atoms): 199 s on 16 vCPUs (AMD EPYC).", "optB88-vdW single points on 2 structures in the DFT code, with a search for lower electronic states (169 atoms): 199 s on 16 vCPUs (AMD EPYC).", "HSE06-D3(BJ) single points on 2 structures in the DFT code, with a search for lower electronic states (169 atoms): 1,614 s on 16 vCPUs (AMD EPYC).", "HSE06-D3(BJ) single point, with a search for lower electronic states (169 atoms): 1,179 s on 16 vCPUs (Intel Xeon).", "rev-vdW-DF2 single points on 3 structures in the DFT code, with a search for lower electronic states (169 atoms): 487 s on 16 vCPUs (Intel Xeon).", "optB88-vdW single points on 3 structures in the DFT code, with a search for lower electronic states (169 atoms): 472 s on 16 vCPUs (AMD EPYC).", "HSE06-D3(BJ) single points on 3 structures in the DFT code, with a search for lower electronic states (169 atoms): 89 s on one H100.", "r²SCAN+rVV10 force constants by finite differences in the DFT code, 15 runs (49 to 169 atoms): 265 to 5,361 s each on 16 vCPUs (AMD EPYC, Intel Xeon).", "HSE06-D3(BJ) single point, with a search for lower electronic states (169 atoms): 30 s on one H100.", "r²SCAN+rVV10 force constants by finite differences in the DFT code (13 atoms): 303 s on 8 vCPUs (AMD EPYC).", "r²SCAN+rVV10 single point, with a search for lower electronic states, 2 runs (120 to 169 atoms): 330 to 333 s each on 32 vCPUs (Intel Xeon).", "r²SCAN+rVV10 relaxation, with the learned potential PET-MAD choosing the steps (120 atoms): 296 s on 32 vCPUs (Intel Xeon).", "r²SCAN+rVV10 force constants by finite differences in the DFT code, 5 runs (120 to 169 atoms): 364 to 2,998 s each on 32 vCPUs (Intel Xeon).", "rev-vdW-DF2 single point, with a search for lower electronic states (169 atoms): 72 s on 32 vCPUs (AMD EPYC).", "optB88-vdW single point, with a search for lower electronic states (169 atoms): 177 s on 32 vCPUs (Intel Xeon).", "HSE06-D3(BJ) single point, with a search for lower electronic states (169 atoms): 857 s on 32 vCPUs (Intel Xeon)."]}